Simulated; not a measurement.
{"formula": "Cr8Co", "space_group": "I4/mmm", "property": "relaxed structure and formation energy", "method": {"name": "r²SCAN", "program": "dft", "known_error": "On magnetic metals in our tests, it missed measured formation enthalpies by 0.08 eV per atom and volumes by 2% on average. Its competing phases and elements may have used any of our builds. Put on one zero, their energies agreed within 0.13 meV per atom in nine of ten, but about one magnetic run in fifty ended in another state."}, "notes": ["A learned potential took the relaxation's first steps, and DFT finished it. No distortion of lower symmetry was looked for, except any that an order of spins or orbitals brings, so the crystal may be unstable against one.", "The hull is built from a list of measured and predicted phases of these elements, in the same method. Most of those were relaxed by a learned potential and then loosely by DFT, which in a few left the potential's cell as it was.", "In our tests the cohesive energies of 22 transition metals missed by 0.4 eV per atom on average, and a compound carries its elements' errors in proportion.", "The states at the Fermi level are averaged over about 0.1 eV.", "A label such as Cr1 counts that element's sites, in the structure's order.", "Our list of phases has no other structure of this formula, so none was compared.", "r²SCAN puts the magnetic metals Cr, Fe and Co too low in energy beside many of their compounds, so one that has been made can seem unstable, most of all where that element is among its competing phases. In our tests, the formation energies of CoSb, Co₂P, Zr₂Co, HfCo₂, FeGe, FeSi and Cr₃Si lay about 0.1 to 0.2 eV per atom above measured ones, but those of Pt's alloys with Cr or Fe (CrPt₃, FePt, FePt₃ and Fe₃Pt) lay about as far below.", "r²SCAN can give a metal moments that are too large, or that the real one lacks, and can choose the wrong order."], "values": {"formation_energy_eV_per_atom": 0.072, "energy_above_hull_meV_per_atom": 72, "cohesive_energy_eV_per_atom": 3.55, "band_gap_eV": 0.0, "states_at_fermi_level_per_eV_per_atom": 0.53, "unenhanced_sommerfeld_coefficient_mJ_per_K2_per_mol_of_atoms": 1.24, "density_g_per_cm3": 6.94, "volume_Å3_per_atom": 12.62, "magnetic_order": "antiferromagnetic", "kind_of_order_is_decided_in_this_method": true, "net_moment_μB_per_formula_unit": 0.0, "dimensions_of_bonding": 3, "is_polar": false, "nearest_neighbours_Å": {"Cr–Co": 2.52, "Cr–Cr": 2.53}, "neighbours": {"Cr1": "2 Co at 2.52 Å and 12 Cr (6 at 2.53 to 2.57 and 6 at 2.89 to 2.95 Å)", "Cr2": "13 Cr (8 at 2.53 to 2.56 and 5 at 2.94 to 2.96 Å) and 1 Co at 2.91 Å", "Co": "12 Cr (8 at 2.52 and 4 at 2.91 Å) and 2 Co at 2.95 Å"}, "lowest_mixture_of_other_formulas": [{"formula": "Cr", "share_of_atoms": 0.889}, {"formula": "Co", "share_of_atoms": 0.111}], "energy_above_that_mixture_meV_per_atom": 72}, "structure": {"cell": {"a": 8.771, "c": 2.952}, "sites": [["Cr", "8h", 0.335, 0.335, 0], ["Cr", "8i", 0.3314, 0, 0], ["Co", "2a", 0, 0, 0]], "relaxed_in": "r²SCAN", "before_relaxation": {"source": "a calculated one from the Alexandria database", "space_group": "I4/mmm", "cell": {"a": 8.54, "c": 2.849}, "sites": [["Cr", "8h", 0.3316, 0.3316, 0], ["Cr", "8i", 0.3316, 0, 0], ["Co", "2a", 0, 0, 0]]}}, "notes_on_the_results": {"notes": ["The formation energy is relative to antiferromagnetic bcc Cr and ferromagnetic fcc Co (lower in r²SCAN than its usual form)."]}, "run_times": {"relaxation_and_ground_state": ["The learned potential PET-OMat, first guess at the structure, which DFT may not use (9 atoms): 12 s on 4 vCPUs (AMD EPYC).", "r²SCAN single point, 53 runs: from 10 s (9 atoms, 375 k-points, spin-polarised, light settings) to 6.1 min (9 atoms, 648 k-points, spin-polarised, light settings) on 4 vCPUs, summing to 60 min.", "r²SCAN single point, 18 runs (spin-polarised, light settings): from 8 s to 53 s (both of those: 9 atoms, 648 k-points) on 16 vCPUs, summing to 7.2 min.", "r²SCAN relaxation, 3 runs (spin-polarised): from 27 s (9 atoms, 375 k-points, 7 steps) to 50 s (9 atoms, 375 k-points, 9 steps) on 4 vCPUs, summing to 2.0 min.", "r²SCAN single point, 4 runs (9 atoms, spin-polarised): from 28 s (81 k-points) to 14 min (375 k-points, light settings) on 4 vCPUs, summing to 20 min.", "r²SCAN single point (9 atoms, 648 k-points, spin-polarised, light settings): 9 s on one H100 GPU.", "r²SCAN single point with band energies (18 atoms, 384 k-points, bands at 125 k-points, spin-polarised): 2.9 min on 4 vCPUs (Intel Xeon).", "Together these used 7.6 vCPU-hours and 9 s of an H100."]}}